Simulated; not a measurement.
{"formula": "La8SnSb5", "space_group": "I-4", "property": "relaxed structure and formation energy", "method": {"name": "r²SCAN+rVV10", "program": "dft"}, "notes": ["A learned potential took the relaxation's first steps, and DFT finished it. No distortion of lower symmetry was looked for, except any that an order of spins or orbitals brings, so the crystal may be unstable against one.", "The values with spin–orbit coupling rest on a further run, with no atom moved. All the others leave it out.", "The hull is built from a list of measured and predicted phases of these elements, in the same method. Most of those were relaxed by a learned potential and then loosely by DFT, which in a few left the potential's cell as it was.", "The states at the Fermi level are averaged over about 0.1 eV.", "A label such as La1 counts that element's sites, in the structure's order.", "The formation energy is relative to double hcp La, grey Sn and rhombohedral Sb.", "Our list of phases has no other structure of this formula, so none was compared."], "structure": {"cell": {"a": 9.691, "c": 9.697}, "sites": [["La", "8g", 0.0691, 0.3213, 0.9454], ["La", "8g", 0.0712, 0.1791, 0.3038], ["Sn", "2a", 0, 0, 0], ["Sb", "2c", 0, 0.5, 0.25], ["Sb", "8g", 0.1251, 0.2489, 0.6251]], "relaxed_in": "r²SCAN+rVV10", "before_relaxation": {"source": "a calculated one from the Alexandria database", "space_group": "I-4", "cell": {"a": 9.722, "c": 9.727}, "sites": [["La", "8g", 0.0691, 0.3222, 0.9454], ["La", "8g", 0.0715, 0.1791, 0.304], ["Sn", "2a", 0, 0, 0], ["Sb", "2c", 0, 0.5, 0.25], ["Sb", "8g", 0.1253, 0.2487, 0.6253]]}}, "values": {"formation_energy_eV_per_atom": -1.271, "energy_above_hull_meV_per_atom": 1, "cohesive_energy_eV_per_atom": 4.93, "band_gap_eV": 0.0, "states_at_fermi_level_per_eV_per_atom": 1.09, "unenhanced_sommerfeld_coefficient_mJ_per_K2_per_mol_of_atoms": 2.56, "density_g_per_cm3": 6.7, "volume_Å3_per_atom": 32.53, "magnetic_order": "none", "formation_energy_with_spin_orbit_eV_per_atom": -1.274, "band_gap_with_spin_orbit_eV": 0.0, "states_at_fermi_level_with_spin_orbit_per_eV_per_atom": 1.08, "dimensions_of_bonding": 3, "is_polar": false, "nearest_neighbours_Å": {"La–Sb": 3.22, "La–Sn": 3.23}, "neighbours": {"La1": "5 Sb at 3.22 to 3.50 Å, 1 Sn at 3.23 Å and 3 La (1 at 3.71, 1 at 3.74 and 1 at 3.75 Å)", "La2": "5 Sb at 3.22 to 3.49 Å, 1 Sn at 3.49 Å and 3 La (1 at 3.73, 1 at 3.74 and 1 at 3.75 Å)", "Sn": "8 La (4 at 3.23 and 4 at 3.49 Å)", "Sb1": "8 La (4 at 3.23 and 4 at 3.49 Å)", "Sb2": "8 La at 3.22 to 3.50 Å"}, "lowest_mixture_of_other_formulas": [{"formula": "La4Sb3", "space_group": "I-43d", "share_of_atoms": 0.75, "formation_energy_eV_per_atom": -1.338, "structure_is_from": "the Materials Project"}, {"formula": "La4Sn2Sb", "space_group": "I-42d", "share_of_atoms": 0.25, "formation_energy_eV_per_atom": -1.074, "structure_is_from": "Alexandria"}], "energy_above_that_mixture_meV_per_atom": 1}, "notes_on_the_results": {"notes": ["The relaxed crystal is itself among the listed phases, one from Alexandria.", "No lower state came from starting with parallel or opposed spins."], "on_the_method": {"known_error": "On compounds with a large volume per atom in our tests, it missed measured formation enthalpies by 0.06 eV per atom and volumes by 1.7% on average. Its competing phases and elements may have used any of our builds. Put on one zero, their energies agreed within 0.13 meV per atom in nine of ten, but about one magnetic run in fifty ended in another state."}}, "run_times": {"relaxation_and_ground_state": ["The learned potential PET-MAD, first guess at the structure, which DFT may not use (14 atoms): 12 s on 4 vCPUs (Intel Xeon).", "r²SCAN+rVV10 single point, 2 runs (14 atoms): 23 s (72 k-points, light settings) and 81 s (3×3×3 k-mesh, spin-polarised) on 4 vCPUs (AMD EPYC).", "r²SCAN+rVV10 single point, 10 runs (14 atoms): from 17 s to 38 s (both of those: 72 k-points, spin-polarised, light settings) on 16 vCPUs, summing to 4.4 min.", "r²SCAN+rVV10 relaxation (14 atoms, 96 k-points, 5 steps): 24 s on 16 vCPUs (AMD EPYC).", "r²SCAN+rVV10 single point with band energies (14 atoms, 96 k-points, bands at 89 k-points): 43 s on 16 vCPUs (AMD EPYC).", "r²SCAN+rVV10 single point with density of states (14 atoms, 45 k-points, 360-point k-mesh for the density of states): 23 s on 16 vCPUs (AMD EPYC).", "r²SCAN+rVV10+SOC single point with density of states (14 atoms, 45 k-points, 360-point k-mesh for the density of states): 84 s on 16 vCPUs (AMD EPYC).", "Together these used 2.1 vCPU-hours."]}}